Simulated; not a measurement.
{"formula": "Pb", "space_group": "Fm-3m", "property": "a first look at the mean thermal expansion and, from orthorhombic up, each axis's", "method": {"name": "quasi-harmonic phonons in a learned potential, starting from the crystal as relaxed in r²SCAN", "program": "the learned potential PET-OMat", "settings": {"potential": "PET-OMat"}, "run_in": "PET-OMat", "by_quantity": ["bulk modulus: PET-OMat, Reuss's bound at 300 K, on a structure that the potential relaxed and DFT didn't", "Grüneisen parameter, linear thermal expansion: PET-OMat, quasi-harmonic to first order, on a structure that the potential relaxed and DFT didn't, at 300 K", "heat capacity: PET-OMat, quasi-harmonic to first order, at constant pressure, on a structure that the potential relaxed and DFT didn't, at 300 K"], "in_general": "The potential, not DFT, relaxes the crystal, whose phonons are calculated with it pulled and pushed. Grüneisen's relation gives the expansion, at the volume of 0 K. A potential's phonons can change erratically with strain. Which axis expands most is often wrong. The potential gives the forces and stresses. Our own scripts relax the crystal and take its compliance and force constants by finite differences, phonopy interpolates those, and the scripts sum over the modes.", "caveats": ["This first-order formula was chosen here over the full quasi-harmonic one because it matched measured expansions better, and this crystal may have been among those compared."]}, "notes": ["Thermal expansion, quasi-harmonic to first order, in the learned potential PET-OMat, which learned PBE. The potential itself relaxed the crystal, to 32.51 Å³ per atom, and every value here is for that structure, which DFT didn't relax. The phonons are on a dense mesh, with the crystal pulled and pushed a little. It leaves out electrons, spins, defects, melting and other changes of phase, and any anharmonicity beyond the modes' shift with strain."], "values": {"mean_linear_thermal_expansion_at_300_K_by_a_learned_potential_in_10⁻⁶/K": 19.5, "mean_linear_thermal_expansion_from_300_to_1000_K_by_a_learned_potential_in_10⁻⁶/K": null, "mean_Grüneisen_parameter_at_300_K_by_a_learned_potential": 1.88, "thermal_pressure_coefficient_at_300_K_by_a_learned_potential_in_MPa/K": 2.38, "Reuss_bulk_modulus_at_300_K_by_a_learned_potential_in_GPa": "40.6 (and 40.7 at 0 K without vibrations)", "heat_capacity_at_constant_pressure_at_300_K_by_a_learned_potential_in_J/(K·mol_of_atoms)": 25.7, "thermal_expansion_along_a_at_300_K_by_a_learned_potential_in_10⁻⁶/K": 19.5, "thermal_expansion_along_b_at_300_K_by_a_learned_potential_in_10⁻⁶/K": 19.5, "thermal_expansion_along_c_at_300_K_by_a_learned_potential_in_10⁻⁶/K": 19.5}, "structure": {"cell": {"a": 4.997}, "sites": [["Pb", "4a", 0, 0, 0]], "relaxed_in": "r²SCAN", "starting_structure": "a measured one from the Crystallography Open Database"}, "notes_on_the_results": {"notes": ["At 300 K the mean linear coefficient is 19.5 × 10⁻⁶/K. The mean coefficient is 18.7 at 100 K, 19.4 at 200 K, 19.6 at 400 K, 19.6 at 500 K and 19.6 at 700 K. By 1000 K its mean length has changed by over 1.7%, beyond which this first-order theory isn't trusted. At face value, and if the crystal stays solid, it gives an average of 19.6 from 300 to 1000 K, which isn't counted as a result. The modes and the stiffness are kept as at 0 K, so a real crystal's coefficient usually rises further when hot.", "At 300 K the coefficient is the mean Grüneisen parameter, 1.88, times the heat capacity, 1.27 J/(K cm³), over three times the bulk modulus, 40.7 GPa by Reuss's bound, all at the volume that zero-point motion gives at 0 K. The first two multiply to the thermal pressure coefficient, by which the pressure rises at fixed volume: 2.38 MPa/K.", "The lowest third of the modes, at 29 cm⁻¹ on average, have a Grüneisen parameter of 1.03, and add 3.6 × 10⁻⁶/K to the mean coefficient. For the middle third (42 cm⁻¹) those are 1.89 and 6.5, and for the highest (63 cm⁻¹) 2.73 and 9.4.", "Zero-point motion changes the static crystal's volume by +0.21%, and warming to 300 K by a further +1.57%. That takes the bulk modulus from the static crystal's 40.7 GPa to 40.6. The heat capacity at 300 K is 24.8 J/(K·mol of atoms) at constant volume, and 25.7 at constant pressure."]}, "run_times": {"this_calculation": ["The learned potential PET-OMat, relaxation (1 atom): 10 s on 4 vCPUs (AMD EPYC).", "The learned potential PET-OMat, relaxation, and quasi-harmonic phonons in supercells (1-atom unit cell): 20 s on 4 vCPUs (AMD EPYC).", "Together these used 2.0 vCPU-minutes."]}}